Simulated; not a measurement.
{"material": "amorphous SiO₂/largely crystalline HfO₂ with an oxide layer of 75% Al and 25% Ce", "family": "dipole layers between amorphous silica and largely crystalline hafnia", "design": {"dopant": "Al", "codopant": "Ce", "share": 25}, "added_cations_1e14_per_cm2": {"Al": 5.44, "Ce": 1.81}, "method": "Learned potentials made this structure. NEP89 quenched the two films, and PET-MAD relaxed them, and then, with every mass set to 25 u, melted the middle of the stack at 5000 K, held it at 3200 K for 4.5 ps, cooled it to 1400 K in 9 ps and then to 100 K, and relaxed it. r²SCAN at 500 eV (PAW, Γ point, dipole correction) then relaxed it for up to 12 steps, towards 0.12 eV/Å. Atoms tagged 0 stayed where the potentials put them, and those tagged 2 moved as one body. The undoped stacks' and crystalline oxides' values were calculated beforehand in the DFT code, with the same PAW files. A threshold shift is the vacuum step of a blank, which is the same stack with a layer of HfO₂, less this stack's.", "check_against_measurements": "This method missed its check: for six elements, differences between mean shifts were 0.32 V off, where 0.25 was allowed and predicting no change gives 0.44. That supports a large change's direction, and not its size. The other quantities are unchecked. Measured with Al alone, in other stacks: +40 mV for each 10¹⁴/cm² (Suarez-Segovia et al., IEEE Electron Device Letters), and +0.12 V for 0.56 nm of its oxide (Zheng et al., IEEE Transactions on Electron Devices, 2022). No measured shift was compared for Ce.", "limits": "There is no silicon channel, gate metal or fixed charge, and the layer was put at the interface by hand. The potentials have no explicit long-range electrostatics. PET-MAD's energies favour large dipoles more than r²SCAN's do, so it probably exaggerates differences between layers. The slab's free faces can set its gap. The melt's height is fixed by an assumed volume for each oxide, which the added thickness mostly repeats.", "note": "This is one small glass. Its step scatters from glass to glass by 0.6 to 1.2 V, depending on the layer, so only the mean of many is a prediction. A state's shares are as the DFT code divides it among the atoms, and another division would give other shares.", "zero_of_the_shifts": "The blank only adds HfO₂ to HfO₂, which should shift nothing, yet its vacuum step lies 0.26 ± 0.05 V from that of the stack with no layer, for an unknown cause. So the zero of these shifts is unsure by about that much, and those from the blank were mostly more negative than the measured ones. This layer's mean shift is negative from the blank and positive from the stack with no layer, so the calculation doesn't show which way it moves a threshold.", "threshold_shift_of_all_cells_V": {"mean": -0.021, "standard_error": 0.073, "cells": 122, "mean_from_the_stack_with_no_layer": 0.248}, "r2SCAN": {"vacuum_step_hafnia_less_silica_eV": -1.419, "slab_gap_eV": 1.014, "highest_filled_state_shares": {"Si": 0.0, "O": 0.95, "Hf": 0.05, "Ce": 0.0, "Al": 0.0}, "lowest_empty_state_shares": {"Si": 0.0, "O": 0.03, "Hf": 0.0, "Ce": 0.96, "Al": 0.0}, "threshold_shift_V": -0.274, "largest_force_left_eV_per_angstrom": 0.101, "dopants": {"Al": {"effective_coordination_number": 3.87, "oxygen_bond_angstrom": 1.766, "share_of_its_oxygens_on_Si": 0.45, "share_of_its_oxygens_on_Hf": 0.35}, "Ce": {"effective_coordination_number": 4.38, "oxygen_bond_angstrom": 2.209, "share_of_its_oxygens_on_Si": 0.56, "share_of_its_oxygens_on_Hf": 0.11}}, "Si_O_Si_bridges": 40, "oxygens_on_one_Si": 16, "O_O_bonds": 0}, "structure_from_the_learned_potentials": {"cell_angstrom": [10.5, 10.5, 29.0], "elements": "Si O O O O O Si O O O O O Si Si O Si O O O Si O O O Si O Si Si Si O O Si Si O Si Si Si O O O Si Si O Si O O Si O O O O O Si O Si O O O O Si O Si O Si O O O O O O O O O O O O O O O Hf Hf O O O O O Hf Hf Hf Hf O O O O O O O Hf O Hf Hf O Hf O Hf Hf O O O O O Hf O O O O O O Hf O O O Hf O O Hf Hf O Hf O O Hf O Hf Hf O Hf O O O O O O Hf Hf O Ce O O O Al O Al O Al Ce Al O O O O O O Al O Al", "tags": "110111110011111110000100100001110110001000001000001010101010001011100111111222121221212111212211212222212221112112122112121111122212212211122211111111111111111111111", "positions_angstrom": [[0.598, 3.073, 10.985], [5.704, 4.259, 11.309], [5.498, 1.942, 7.871], [5.389, 7.017, 11.521], [6.642, 1.414, 11.623], [3.667, 8.092, 9.843], [2.58, 6.886, 9.562], [1.966, 2.874, 14.234], [8.62, 5.064, 6.772], [3.021, 6.167, 8.078], [2.029, 0.241, 11.655], [4.124, 3.452, 18.0], [5.066, 8.332, 10.607], [5.542, 0.48, 12.366], [3.72, 7.697, 17.88], [2.563, 1.579, 15.089], [8.36, 3.777, 10.884], [2.45, 4.68, 5.869], [6.457, 4.384, 8.1], [3.416, 8.642, 6.332], [3.221, 0.674, 7.511], [8.43, 5.805, 9.215], [1.993, 8.897, 7.128], [6.089, 3.212, 7.049], [10.33, 5.78, 16.862], [8.752, 9.887, 7.394], [2.376, 6.126, 6.563], [6.188, 8.374, 7.883], [5.011, 3.895, 6.046], [3.879, 1.369, 9.931], [3.038, 1.465, 11.327], [1.642, 9.872, 12.989], [9.232, 0.253, 6.094], [9.237, 5.058, 10.411], [9.578, 5.687, 15.481], [0.744, 7.982, 7.655], [3.233, 3.182, 7.864], [9.786, 8.64, 7.566], [1.125, 7.56, 9.189], [7.53, 5.58, 7.887], [8.826, 3.444, 6.673], [0.48, 1.343, 7.712], [0.002, 1.269, 6.152], [3.533, 9.895, 5.302], [2.549, 6.096, 10.991], [3.462, 3.5, 6.265], [7.404, 2.807, 6.201], [4.726, 8.61, 7.266], [8.807, 0.345, 8.713], [3.287, 2.171, 5.358], [0.091, 9.511, 13.068], [3.953, 1.818, 8.413], [7.35, 1.74, 16.092], [2.821, 0.724, 5.905], [4.19, 1.427, 12.466], [9.991, 2.781, 5.745], [2.42, 8.429, 12.921], [9.069, 2.975, 8.215], [5.728, 5.569, 12.216], [6.768, 6.92, 7.465], [9.789, 1.638, 8.772], [0.836, 6.633, 6.725], [0.321, 3.061, 14.057], [7.237, 9.408, 7.22], [5.124, 9.647, 11.528], [10.412, 1.807, 10.231], [2.195, 2.832, 11.136], [3.229, 7.18, 5.651], [1.272, 0.677, 5.391], [0.217, 4.397, 10.121], [6.196, 5.882, 19.196], [6.212, 8.51, 9.482], [3.639, 1.932, 20.084], [9.416, 5.363, 19.927], [0.832, 8.994, 20.022], [10.07, 5.445, 23.649], [2.013, 5.451, 23.688], [7.581, 3.702, 21.88], [2.197, 8.984, 18.563], [0.865, 0.195, 23.269], [8.272, 7.214, 18.118], [10.108, 3.694, 21.691], [2.014, 8.944, 23.688], [6.638, 9.062, 16.2], [4.815, 5.457, 23.63], [10.194, 0.157, 19.597], [3.446, 8.949, 22.153], [10.211, 3.468, 19.433], [4.906, 0.326, 19.537], [8.814, 8.976, 19.96], [4.816, 1.956, 23.631], [1.225, 7.054, 18.508], [10.107, 7.196, 21.692], [4.856, 7.201, 21.671], [8.729, 0.21, 18.063], [9.555, 2.617, 17.671], [8.698, 5.452, 22.176], [8.01, 8.284, 13.411], [8.698, 1.952, 22.176], [0.866, 7.197, 23.27], [7.584, 7.204, 21.88], [6.106, 0.205, 23.263], [4.815, 8.954, 23.627], [4.779, 7.199, 19.592], [0.867, 3.696, 23.27], [2.327, 0.197, 21.87], [4.855, 3.7, 21.675], [3.59, 8.994, 20.087], [1.409, 4.093, 18.44], [3.806, 5.459, 20.058], [6.108, 3.703, 23.263], [8.873, 1.946, 20.04], [6.047, 8.894, 19.438], [7.255, 5.454, 23.693], [3.358, 0.245, 18.2], [2.33, 3.7, 21.873], [10.071, 8.953, 23.648], [5.881, 0.549, 15.756], [6.152, 2.069, 19.675], [2.017, 1.946, 23.688], [7.049, 3.98, 18.062], [6.108, 7.204, 23.26], [5.689, 6.304, 16.634], [4.124, 1.512, 15.496], [9.95, 7.252, 19.5], [7.552, 2.046, 18.128], [9.49, 9.673, 15.695], [3.447, 1.949, 22.156], [7.258, 1.956, 23.698], [7.58, 0.206, 21.881], [5.277, 3.952, 19.48], [7.255, 8.956, 23.694], [3.446, 5.452, 22.156], [10.105, 0.884, 16.456], [2.327, 7.199, 21.869], [8.698, 8.955, 22.174], [10.093, 1.81, 14.716], [1.686, 1.694, 16.491], [7.991, 5.751, 15.832], [4.854, 0.202, 21.675], [10.075, 1.946, 23.644], [10.106, 0.193, 21.689], [2.578, 2.26, 18.336], [7.482, 9.087, 18.102], [0.963, 1.819, 19.606], [2.757, 6.447, 13.178], [0.715, 10.195, 17.818], [9.494, 6.172, 11.534], [0.023, 3.162, 12.478], [6.897, 3.041, 11.231], [10.223, 4.444, 14.649], [7.172, 5.729, 17.558], [9.826, 6.913, 14.334], [1.441, 5.589, 17.459], [6.291, 7.448, 14.761], [8.649, 6.716, 12.876], [7.134, 5.814, 13.022], [4.191, 7.624, 14.909], [5.999, 10.491, 13.828], [4.603, 5.45, 13.381], [2.583, 5.761, 16.164], [6.121, 0.393, 17.86], [3.976, 6.724, 16.437], [2.135, 0.203, 14.312], [9.509, 8.832, 14.219]]}, "structure_after_r2SCAN": {"cell_angstrom": [10.5, 10.5, 29.0], "elements": "Si O O O O O Si O O O O O Si Si O Si O O O Si O O O Si O Si Si Si O O Si Si O Si Si Si O O O Si Si O Si O O Si O O O O O Si O Si O O O O Si O Si O Si O O O O O O O O O O O O O O O Hf Hf O O O O O Hf Hf Hf Hf O O O O O O O Hf O Hf Hf O Hf O Hf Hf O O O O O Hf O O O O O O Hf O O O Hf O O Hf Hf O Hf O O Hf O Hf Hf O Hf O O O O O O Hf Hf O Ce O O O Al O Al O Al Ce Al O O O O O O Al O Al", "tags": "110111110011111110000100100001110110001000001000001010101010001011100111111222121221212111212211212222212221112112122112121111122212212211122211111111111111111111111", "positions_angstrom": [[0.503, 3.21, 10.952], [5.547, 4.422, 11.284], [5.498, 1.942, 7.871], [5.288, 7.197, 11.58], [6.484, 1.592, 11.618], [3.616, 8.156, 9.812], [2.569, 6.923, 9.533], [1.67, 3.081, 14.236], [8.62, 5.064, 6.772], [3.021, 6.167, 8.078], [1.82, 0.427, 11.641], [3.678, 3.732, 17.918], [4.997, 8.456, 10.582], [5.383, 0.633, 12.324], [3.312, 7.971, 17.78], [2.244, 1.773, 15.079], [8.228, 3.918, 10.893], [2.45, 4.68, 5.869], [6.457, 4.384, 8.1], [3.416, 8.642, 6.332], [3.221, 0.674, 7.511], [8.387, 5.901, 9.213], [1.993, 8.897, 7.128], [6.089, 3.212, 7.049], [9.923, 5.878, 16.854], [8.752, 9.887, 7.394], [2.376, 6.126, 6.563], [6.188, 8.374, 7.883], [5.011, 3.895, 6.046], [3.769, 1.43, 9.936], [2.891, 1.598, 11.301], [1.424, 10.042, 12.956], [9.232, 0.253, 6.094], [9.141, 5.178, 10.444], [9.219, 5.849, 15.449], [0.744, 7.982, 7.655], [3.233, 3.182, 7.864], [9.786, 8.64, 7.566], [1.103, 7.561, 9.189], [7.53, 5.58, 7.887], [8.826, 3.444, 6.673], [0.48, 1.343, 7.712], [0.002, 1.269, 6.152], [3.533, 9.895, 5.302], [2.533, 6.167, 10.988], [3.462, 3.5, 6.265], [7.404, 2.807, 6.201], [4.726, 8.61, 7.266], [8.807, 0.345, 8.713], [3.287, 2.171, 5.358], [-0.106, 9.609, 13.068], [3.953, 1.818, 8.413], [7.085, 1.9, 16.031], [2.821, 0.724, 5.905], [4.022, 1.555, 12.451], [9.991, 2.781, 5.745], [2.243, 8.621, 12.808], [9.069, 2.975, 8.215], [5.56, 5.709, 12.22], [6.768, 6.92, 7.465], [9.789, 1.638, 8.772], [0.836, 6.633, 6.725], [0.031, 3.256, 14.008], [7.237, 9.408, 7.22], [5.012, 9.808, 11.447], [10.362, 1.902, 10.237], [2.104, 2.997, 11.106], [3.229, 7.18, 5.651], [1.272, 0.677, 5.391], [0.115, 4.538, 10.104], [5.743, 6.157, 19.095], [6.174, 8.546, 9.484], [3.221, 2.236, 20.009], [8.984, 5.646, 19.852], [0.399, 9.272, 19.952], [9.622, 5.731, 23.58], [1.565, 5.737, 23.619], [7.133, 3.989, 21.811], [1.763, 9.264, 18.492], [0.417, 0.481, 23.2], [7.849, 7.47, 18.045], [9.66, 3.98, 21.623], [1.566, 9.23, 23.62], [6.238, 9.257, 16.154], [4.367, 5.743, 23.561], [9.769, 0.45, 19.536], [2.998, 9.235, 22.085], [9.788, 3.758, 19.366], [4.476, 0.598, 19.471], [8.375, 9.246, 19.889], [4.368, 2.242, 23.563], [0.779, 7.335, 18.412], [9.659, 7.483, 21.623], [4.408, 7.487, 21.603], [8.306, 0.462, 18.016], [9.162, 2.868, 17.609], [8.25, 5.738, 22.107], [7.763, 8.429, 13.358], [8.25, 2.238, 22.107], [0.418, 7.483, 23.202], [7.135, 7.49, 21.812], [5.658, 0.491, 23.195], [4.367, 9.24, 23.559], [4.331, 7.471, 19.531], [0.419, 3.982, 23.202], [1.879, 0.483, 21.802], [4.407, 3.986, 21.607], [3.141, 9.251, 20.012], [1.009, 4.363, 18.413], [3.356, 5.738, 19.976], [5.66, 3.99, 23.194], [8.428, 2.236, 19.958], [5.605, 9.165, 19.388], [6.807, 5.74, 23.624], [2.936, 0.514, 18.158], [1.882, 3.986, 21.805], [9.622, 9.239, 23.579], [5.574, 0.758, 15.698], [5.716, 2.334, 19.602], [1.569, 2.232, 23.619], [6.634, 4.236, 17.985], [5.66, 7.49, 23.192], [5.306, 6.542, 16.534], [3.809, 1.713, 15.473], [9.525, 7.532, 19.444], [7.146, 2.309, 18.093], [9.103, 9.892, 15.636], [2.999, 2.235, 22.088], [6.81, 2.242, 23.629], [7.132, 0.492, 21.813], [4.817, 4.214, 19.406], [6.807, 9.242, 23.625], [2.998, 5.738, 22.087], [9.664, 1.138, 16.378], [1.879, 7.486, 21.8], [8.25, 9.241, 22.106], [9.782, 1.982, 14.592], [1.308, 1.906, 16.434], [7.623, 5.996, 15.771], [4.406, 0.488, 21.606], [9.627, 2.232, 23.576], [9.658, 0.479, 21.62], [2.135, 2.526, 18.293], [7.066, 9.345, 18.09], [0.527, 2.104, 19.576], [2.544, 6.634, 13.136], [0.289, 10.494, 17.762], [9.366, 6.299, 11.574], [-0.115, 3.384, 12.417], [6.749, 3.209, 11.201], [9.827, 4.607, 14.582], [6.764, 5.983, 17.508], [9.56, 7.095, 14.357], [1.052, 5.845, 17.424], [6.014, 7.639, 14.704], [8.443, 6.86, 12.866], [6.96, 5.92, 13.034], [3.852, 7.784, 14.782], [5.782, 10.633, 13.799], [4.408, 5.628, 13.362], [2.183, 6.033, 16.109], [5.716, 0.647, 17.797], [3.597, 6.977, 16.359], [1.872, 0.38, 14.29], [9.234, 9.014, 14.191]]}, "run_times": ["melt and quench of 2 cells with the learned potential PET-MAD, 64 runs (165 atoms): 2,062 to 5,563 s each on 4 vCPUs (AMD EPYC, Intel Xeon).", "r²SCAN relaxation, 128 runs (165 atoms): 349 to 7,947 s each on 16 vCPUs (AMD EPYC, Intel Xeon).", "HSE06 single point, 4 runs (165 atoms): 695 to 924 s each on 16 vCPUs (AMD EPYC)."]}